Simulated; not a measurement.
{"molecule": "AlMe2(OSiH3)", "what": "The cross section and rate for the ionisation of dimethyl(siloxo)aluminium by electrons, with its polarisability, in the gas", "formula": "C2H9AlOSi", "ligands": {"Me": "methyl", "OSiH3": "siloxo"}, "about": "Each species is calculated as one molecule in vacuum, in its lowest form found. Molecules are chosen to fill series, and some have never been made.", "series": ["The ions of MMe2(OSiH3), in the gas", "The ions of Al(OSiH3)X2, in the gas", "The ions of AlMe2X, in the gas", "The ions of AlMeₙ(OSiH3), in the gas"], "method": {"structure": "The lowest form found of the neutral, a singlet, from starts that the learned potential OrbMol-v2 proposed. It was relaxed in ωB97X-D3(BJ), in PySCF.", "cross_section": "The binary-encounter-Bethe (BEB) model of Kim and Rudd (Phys. Rev. A 50, 3954), a formula with no fitted constant, on the binding and kinetic energies of Hartree–Fock orbitals from PySCF 2.15.1. Those are in def2-TZVP. The level with the largest share (96%) of the orbital that ωB97X-D3(BJ)'s ion lacks is moved to ωB97M-V's vertical ionisation energy, as is any that lies above that, and the others keep Hartree–Fock's energies, which are often too deep. The rates depend strongly on those levels, so they're rougher than the peak. It's the total over all the ions that a collision gives, but leaves out excitation followed by autoionisation. Orbitals of like energies are listed together. Atoms beyond Ne have that basis uncontracted, and SBKJC core potentials, after Huo and Kim (Chem. Phys. Lett. 319, 576). Ionisation from those cores is left out.", "on_G₀W₀'s_levels": "The same sum, on ωB97X-D3(BJ)'s orbitals in that basis, with their binding energies from PySCF's G₀W₀ (density-fitted, by analytic continuation), and with no level moved. Each estimates a band of the photoelectron spectrum, without spin–orbit coupling, though beyond about 20 eV a real band often breaks up into satellites. Levels that DFT puts deeper than 40 eV only keep DFT's energies, and are marked so. A level's make-up is Löwdin's, in the free atoms' orbitals.", "dipole_and_polarisability": "ωB97M-V without its VV10 term, in PySCF, with all electrons in x2c-TZVPPall and diffuse functions. The polarisability is the electronic part alone, from the dipole in small static fields."}, "checks_against_measurements": ["On 13 measured peak cross sections of main-group molecules (etchants, CO2 and halides of Si, Ga, Ge and Sn), BEB on Hartree–Fock's levels is off by a mean of 1.54 Å² (20.6%), and it misses the limits that were set beforehand (20% in values, 50% in their differences, and 85% of those with the right sign). Its mean signed error is -9.8%, and its largest is 3.71 Å². Its differences between related molecules are 38% off, and 10 of the 11 that are clearly not zero have the right sign. On those 13, BEB on G₀W₀'s levels is off by 22.7%, and misses the limits too. On 7 more (alcohols, oxides of nitrogen and C2H2), which are too few to judge, the two are off by 12.5% and 20.6%, or 16.1% and 19.5% with a rough value for SiMe4.", "The rates, and the cross sections away from the peak, aren't checked.", "On 240 measured photoelectron bands up to 20 eV, of 50 small closed-shell molecules with no metal (matched in order), G₀W₀ is off by a mean of 0.24 eV (1.6%) and at most 1.0 eV, which passes the limit of 3% that was set beforehand. On 58 measured first bands of closed shells, many with heavy atoms, G₀W₀ is off by a mean of 0.15 eV (1.3%) and at most 0.5 eV, which passes the limit of 3% that was set beforehand. Radicals' aren't checked.", "On 16 measured polarisabilities (of hydrides, halides, three metallocenes and OsO4), ωB97M-V is off by a mean of 0.31 Å³ (3.6%), which passes the limit of 6% that was set beforehand, as do its trends. It had no case like this one, so this counts as unchecked."], "vertical_ionisation_energy_eV": {"ωB97M-V": 9.93, "PBE0-D3(BJ)": 9.56, "r²SCAN-D4": 9.31, "B2GP-PLYP-D3(BJ)": 9.9, "CCSD(T)": 10.07}, "Hartree–Fock_orbitals_[binding_eV,kinetic_eV,electrons]": [[10.8, 29.9, 2, "moved to the ionisation energy"], [12.2, 27.2, 4], [12.9, 24.6, 2], [14.5, 25.9, 2], [14.5, 30.0, 4], [14.8, 24.4, 2], [15.0, 35.6, 4], [16.4, 32.5, 2], [19.9, 28.0, 2], [24.9, 31.9, 4], [35.3, 71.8, 2], [304.6, 435.9, 4], [558.7, 794.4, 2]], "BEB_cross_section_Å²": {"10 eV": 0.00972, "12 eV": 0.296, "15 eV": 1.48, "20 eV": 4.86, "30 eV": 9.58, "50 eV": 13.2, "70 eV": 13.9, "100 eV": 13.5, "200 eV": 10.5, "500 eV": 6.09, "1000 eV": 3.67}, "its_peak": {"eV": 72, "Å²": 13.9}, "BEB_rate_coefficient_for_Maxwellian_electrons_m³_per_s": {"kT = 2 eV": {"value": 2.4e-16, "with_the_methods'_highest_and_lowest_ionisation_energies": [2.3e-16, 3.1e-16]}, "kT = 3 eV": {"value": 2.3e-15, "with_the_methods'_highest_and_lowest_ionisation_energies": [2.2e-15, 2.6e-15]}, "kT = 5 eV": {"value": 1.7e-14, "with_the_methods'_highest_and_lowest_ionisation_energies": [1.7e-14, 1.8e-14]}, "kT = 10 eV": {"value": 9.4e-14, "with_the_methods'_highest_and_lowest_ionisation_energies": [9.3e-14, 9.7e-14]}}, "on_G₀W₀'s_levels": {"G₀W₀_levels_[binding_eV,kinetic_eV,electrons,make-up]": [[10.3, 32.7, 2, "69% C 2p"], [11.5, 32.2, 4, "43% H 1s, 34% O 2p"], [12.2, 26.7, 2, "59% C 2p"], [13.4, 32.8, 2, "29% H 1s, 29% O 2p"], [13.5, 33.6, 2, "42% O 2p, 23% H 1s"], [14.1, 26.1, 6, "52% C 2p, 34% H 1s"], [14.1, 28.4, 2, "44% C 2p, 29% H 1s"], [15.2, 34.3, 2, "43% O 2p, 22% H 1s"], [18.3, 24.9, 2, "33% O 2p, 33% Si 3s"], [22.1, 32.6, 4, "52% C 2s, 38% H 1s"], [29.9, 72.2, 2, "77% O 2s"], [278.8, 435.5, 4, "99% C 1s", "DFT's"], [522.3, 793.8, 2, "100% O 1s", "DFT's"]], "BEB_cross_section_Å²": {"12 eV": 0.312, "15 eV": 1.92, "20 eV": 5.67, "30 eV": 10.8, "50 eV": 14.6, "70 eV": 15.2, "100 eV": 14.6, "200 eV": 11.4, "500 eV": 6.54, "1000 eV": 3.93}, "its_peak": {"eV": 70, "Å²": 15.2}, "BEB_rate_coefficient_for_Maxwellian_electrons_m³_per_s": {"kT = 2 eV": 2.8e-16, "kT = 3 eV": 2.7e-15, "kT = 5 eV": 1.9e-14, "kT = 10 eV": 1.1e-13}, "agreement": "Its first level, at 10.27 eV, is 3% above ωB97M-V's vertical ionisation energy. Its peak is 9% above that on Hartree–Fock's levels, and its rate at kT = 3 eV is 16% above theirs."}, "in_ωB97M-V": {"dipole_moment_D": 1.29, "mean_polarisability_Å³": 11.9}, "atoms_in_ωB97X-D3(BJ)_Å": "Al 0.000 0.000 0.000; C -0.094 -0.166 1.937; H -1.097 -0.487 2.265; H 0.151 0.773 2.459; H 0.611 -0.937 2.295; C 0.704 1.544 -0.946; H 0.094 2.441 -0.739; H 1.728 1.783 -0.608; H 0.730 1.399 -2.037; Si -1.276 -2.775 -0.941; O -0.577 -1.308 -0.924; H -2.586 -2.714 -1.643; H -0.404 -3.753 -1.646; H -1.512 -3.272 0.445", "run_times": ["ωB97X-D3(BJ) relaxations of a neutral species, with its vibrations, and its single points in four functionals and with spin–orbit coupling, and its ions at that structure, its Hartree–Fock orbitals and its dipole in small fields, in PySCF (14 atoms): 581 s on 4 vCPUs (AMD EPYC).", "ωB97X-D3(BJ) single points of a neutral and its cation, with the neutral's Hartree–Fock orbitals and G0W0 levels, in PySCF (14 atoms): 77 s on 4 vCPUs (AMD EPYC)."]}